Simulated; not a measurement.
{"formula": "Ge2I3Br", "space_group": "C2/m", "property": "orbital make-up of the electronic states", "method": {"name": "r²SCAN+rVV10, with Löwdin's projections of the states", "program": "our DFT code", "known_error": "In our tests on 61 crystals, our DFT code and VASP agreed within 0.05 eV on a centre and 1 point on a share nine times in ten, but another choice of orbitals often changes a share by 10 to 60% of itself, and typically moves a centre by 0.1 eV, or by 0.3 for an early metal's d and 0.7 for a metal's p."}, "notes": ["Our DFT code projects the states on free atoms' orbitals, made orthogonal by Löwdin's method, and our own script averages over energy, so counts and shares are approximate.", "A shell's centre is the mean energy of the middle 80% of its filled states, over all its element's atoms, and its marks are the means around their 10% and 90% points. Its count includes its share of the bonds, so a formally empty shell has one too.", "Energies are from the valence-band top, and states are counted down to −17 eV. A shell may have gaps between its marks, so its centre is a mean and needn't be a level. Weight in a distant band can pull a mark far out, and the centre too.", "The shares of the highest filled and the lowest empty state are means over any states that are degenerate with them. Those within 0.3 eV can differ, since a flatter band nearby can outweigh that state.", "The rest of the states lies in shells that aren't named, such as most elements' outer s, or in no orbital, as between the atoms.", "These states are calculated without spin–orbit coupling, which would split Br 4p and I 5p.", "The remaining notes are on the crystal's structure and ground state.", "The gap of a halide in r²SCAN+rVV10 is typically 25 to 35% too narrow, by our tests.", "With spin–orbit coupling a gap in r²SCAN+rVV10 is usually too narrow, so it needn't be nearer the real one than the gap without."], "structure": {"cell": {"a": 18.132, "b": 4.174, "c": 14.415, "beta": 130.77}, "sites": [["Ge", "4i", 0.2481, 0, 0.1277], ["Ge", "4i", 0.2467, 0, 0.6228], ["I", "4i", 0.121, 0, 0.1864], ["I", "4i", 0.3812, 0, 0.5641], ["I", "4i", 0.3767, 0, 0.0601], ["Br", "4i", 0.1374, 0, 0.6951]], "relaxed_in": "r²SCAN+rVV10", "starting_structure": "a calculated one from the Alexandria database"}, "values": {"filled_shells": {"Ge 4s": {"electrons_per_atom": 2.0, "centre_eV": -6.54, "lower_mark_eV": -9.3, "upper_mark_eV": -0.5}, "Ge 4p": {"electrons_per_atom": 1.8, "centre_eV": null, "lower_mark_eV": null, "upper_mark_eV": -2.0}, "I 5p": {"electrons_per_atom": 5.1, "centre_eV": -2.13, "lower_mark_eV": -4.4, "upper_mark_eV": -0.6}, "Br 4p": {"electrons_per_atom": 5.3, "centre_eV": -2.65, "lower_mark_eV": -4.6, "upper_mark_eV": -1.1}}, "shares_within_0.3_eV_of_the_valence_band_top_percent": {"I 5p": 68, "Ge 4s": 21, "Br 4p": 9, "Ge 4p": 1, "the rest": 1}, "shares_within_0.3_eV_of_the_conduction_band_bottom_percent": {"Ge 4p": 76, "I 5p": 7, "Br 4p": 4, "the rest": 13}, "shares_of_the_highest_filled_state_percent": {"I 5p": 68, "Ge 4s": 22, "Br 4p": 8, "Ge 4p": 1, "the rest": 1}, "shares_of_the_lowest_empty_state_percent": {"Ge 4p": 79, "I 5p": 3, "Br 4p": 2, "the rest": 16}}, "ground_state": {"method": "r²SCAN+rVV10", "program": "our DFT code", "energy_above_hull_meV_per_atom": 11, "magnetic_order": "none"}, "notes_on_the_results": {"notes": ["Part of Ge 4p lies far down, among the s bands, which pull its lower mark down to −11.6 eV, and can pull its centre too, which comes out at −3.96 eV, so neither is given as a value."]}, "run_times": {"this_property": ["Our DFT code, r²SCAN+rVV10 single point with density of states (12 atoms, 6×6×6 k-mesh, 14×14×14 k-mesh for the density of states): 4.2 min on 16 vCPUs (Intel Xeon)."]}}